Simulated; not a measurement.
{"formula": "SrRhN", "space_group": "P4_2/mmc", "property": "plasma frequency and Fermi velocity", "method": {"name": "r²SCAN", "program": "The DFT code and BoltzTraP2 26.3.1", "known_error": "In our tests on 28 metals, its plasma frequencies missed the measured ones by 13% in the median and were mostly too high, most of all in the magnets Fe and FeSn, at 1.7 and 2.6 times the measured."}, "notes": ["BoltzTraP2 interpolated the bands from 450 irreducible k-points. The sums over the Fermi surface are at 300 K, without spin–orbit coupling. The plasma frequency is Drude's, unscreened. All electrons are taken to have one mean free path λ, which isn't calculated. Correlations that make electrons heavier are left out."], "values": {"plasma_frequency_eV": 5.19, "rms_fermi_velocity_1e5_m_per_s": 7.25, "resistivity_times_mean_free_path_1e-16_ohm_m2": 13.6, "lowest_plasma_frequency_eV": 1.84, "highest_plasma_frequency_eV": 6.22, "resistivity_times_mean_free_path_along_best_axis_1e-16_ohm_m2": 9.58, "resistivity_times_mean_free_path_along_worst_axis_1e-16_ohm_m2": 82.4}, "structure": {"cell": {"a": 3.765, "c": 7.783}, "sites": [["Sr", "2e", 0, 0, 0.25], ["Rh", "2b", 0.5, 0.5, 0], ["N", "2c", 0, 0.5, 0]], "relaxed_in": "r²SCAN", "starting_structure": "a calculated one from the Open Quantum Materials Database"}, "ground_state": {"method": "r²SCAN", "program": "dft", "energy_above_hull_meV_per_atom": 0, "magnetic_order": "none"}, "notes_on_the_results": {"notes": ["The plasma frequency is 6.22 eV in the ab plane and 1.84 along c, with a root mean square of 5.19. On their own k-mesh, these sums have 0.36 states per eV and atom at the Fermi level.", "The resistivity times λ is 9.58 × 10⁻¹⁶ Ω m² in the ab plane and 82.4 along c, with a harmonic mean of 13.6."]}, "run_times": {"this_property": ["r²SCAN single point with band energies, 4 runs (6 atoms, 384 k-points): from 10 s (bands at 75 k-points) to 17 s (bands at 320 k-points) on 4 vCPUs (AMD EPYC), summing to 54 s.", "r²SCAN single point with band energies (6 atoms, 384 k-points, bands at 450 k-points): 7 s on 16 vCPUs (AMD EPYC).", "BoltzTraP2, band interpolation and Boltzmann transport, 3 runs (6 atoms, 6 bands): from 8 s (75 irreducible k-points) to 12 s (450 irreducible k-points) on 4 vCPUs (AMD EPYC), summing to 29 s.", "Together these used 7.4 vCPU-minutes."]}}